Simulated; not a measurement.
{"formula": "YPd8Cu4", "space_group": "I4/mmm", "property": "plasma frequency and Fermi velocity", "method": {"name": "r²SCAN", "program": "The DFT code and BoltzTraP2 26.3.1", "known_error": "In our tests on 28 metals, its plasma frequencies missed the measured ones by 13% in the median and were mostly too high, most of all in the magnets Fe and FeSn, at 1.7 and 2.6 times the measured."}, "notes": ["BoltzTraP2 interpolated the bands from 1740 irreducible k-points. The sums over the Fermi surface are at 300 K, without spin–orbit coupling. The plasma frequency is Drude's, unscreened. All electrons are taken to have one mean free path λ, which isn't calculated. Correlations that make electrons heavier are left out."], "structure": {"cell": {"a": 8.835, "c": 4.954}, "sites": [["Y", "2a", 0, 0, 0], ["Pd", "8i", 0.3468, 0, 0], ["Pd", "8j", 0.2825, 0.5, 0], ["Cu", "8f", 0.25, 0.25, 0.25]], "relaxed_in": "r²SCAN", "starting_structure": "a calculated one from the Alexandria database"}, "values": {"plasma_frequency_eV": 3.97, "rms_fermi_velocity_1e5_m_per_s": 4.9, "resistivity_times_mean_free_path_1e-16_ohm_m2": 16.3, "lowest_plasma_frequency_eV": 3.8, "highest_plasma_frequency_eV": 4.28, "resistivity_times_mean_free_path_along_best_axis_1e-16_ohm_m2": 13.3, "resistivity_times_mean_free_path_along_worst_axis_1e-16_ohm_m2": 18.3}, "ground_state": {"method": "r²SCAN", "program": "dft", "energy_above_hull_meV_per_atom": 13, "magnetic_order": "none"}, "notes_on_the_results": {"notes": ["The plasma frequency is 3.80 eV in the ab plane and 4.28 along c, with a root mean square of 3.97. On their own k-mesh, these sums have 0.37 states per eV and atom at the Fermi level.", "The resistivity times λ is 18.3 × 10⁻¹⁶ Ω m² in the ab plane and 13.3 along c, with a harmonic mean of 16.3."]}, "run_times": {"this_property": ["r²SCAN single point with band energies (13 atoms, 256 k-points, bands at 51 k-points): 22 s on 4 vCPUs (AMD EPYC).", "r²SCAN single point with band energies, 11 runs (13 atoms, 256 k-points): from 10 s (bands at 120 k-points) to 31 s (bands at 320 k-points) on 16 vCPUs (AMD EPYC), summing to 4.3 min.", "BoltzTraP2, band interpolation and Boltzmann transport, 5 runs (13 atoms, 9 bands): from 6 s (51 irreducible k-points) to 26 s (1,740 irreducible k-points) on 4 vCPUs (AMD EPYC), summing to 58 s.", "Together these used 74 vCPU-minutes."]}}